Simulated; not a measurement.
{"material": "amorphous Si₆₄H₂₅C₁₁ at 2.160 g/cm³", "nominal_atomic_percent": {"C": 11.0, "H": 25.0, "Si": 64.0}, "how_its_cells_were_made": "Learned potentials (NEPs) cooled 6 melts of about 120 atoms (starting temperature 2600 to 3300 K) at 5.7 to 27 K/ps, at the stated density. Of several coolings of each, the amorphous one of lowest energy was annealed by the learned potential PET-MAD. The amorphous ones were 5 from NEP89 and 1 from the NEP fitted to PBEsol. VASP, in r²SCAN+rVV10 without spin, then relaxed each glass's atoms at 0 K. Springs hindered gas molecules from forming while it was hot, and where there is Si they also hinder any O from bonding to C or H. The density is an input. So fast a quench leaves far more dangling bonds than a real film has, and the composition may really crystallise or unmix.", "caution": "Some of these results are doubtful; see the notes after them.", "remarks": ["Some of these results are doubtful; see the notes after them."], "cell": "Number 3 of 6. One cell's values scatter about the glass's.", "atoms_in_the_cell": {"C": 13, "H": 30, "Si": 77}, "structure": {"method": "A learned potential's quench, last relaxed in r²SCAN+rVV10 by our DFT code.", "cubic_cell_side_angstrom": 12.177, "positions_angstrom": {"C": [[1.67, 1.51, 2.9], [9.6, 3.48, 9.01], [0.24, 4.59, 8.41], [2.27, 2.32, 8.65], [10.27, 4.28, 6.1], [12.17, 2.31, 10.61], [8.87, 1.59, 6.58], [10.08, 0.4, 10.01], [11.2, 0.85, 4.68], [0.8, 3.4, 5.2], [1.68, 0.63, 5.99], [1.58, 4.49, 11.2], [11.64, 1.95, 7.6]], "H": [[5.85, 6.75, 1.65], [5.57, 11.81, 4.78], [1.77, 9.54, 0.81], [4.97, 10.9, 9.65], [8.38, 12.01, 12.02], [6.51, 9.08, 8.44], [6.06, 9.47, 10.99], [5.76, 9.28, 3.85], [2.85, 4.94, 8.5], [10.96, 10.82, 11.84], [7.78, 4.0, 7.12], [10.35, 5.03, 1.71], [6.95, 10.29, 2.38], [4.13, 1.92, 6.41], [0.67, 10.31, 6.83], [7.84, 10.94, 10.11], [4.91, 9.89, 6.33], [3.68, 9.24, 11.17], [4.87, 7.94, 5.4], [6.61, 11.56, 0.16], [10.7, 11.74, 7.06], [3.44, 9.05, 3.69], [8.06, 9.93, 0.28], [0.98, 12.11, 8.51], [6.19, 6.52, 3.98], [7.5, 8.92, 4.32], [7.73, 8.1, 11.09], [2.69, 10.1, 9.44], [12.0, 7.86, 2.24], [0.61, 9.04, 8.59]], "Si": [[1.12, 1.17, 7.67], [8.17, 9.71, 1.76], [4.68, 6.49, 9.97], [2.32, 4.33, 5.68], [8.03, 1.7, 4.87], [1.4, 3.13, 1.92], [10.27, 4.42, 0.35], [0.85, 0.51, 1.45], [5.54, 3.66, 7.42], [2.04, 6.66, 6.32], [0.98, 0.8, 11.23], [6.44, 3.5, 5.12], [1.89, 10.66, 1.81], [6.43, 2.1, 8.94], [8.8, 11.49, 9.1], [6.52, 5.28, 10.83], [3.26, 3.48, 7.61], [3.89, 10.89, 6.73], [1.08, 10.02, 3.95], [11.63, 9.27, 9.51], [5.0, 3.16, 3.3], [4.65, 9.41, 2.88], [7.65, 6.53, 6.93], [7.22, 5.78, 4.75], [0.79, 1.57, 4.64], [10.64, 7.48, 5.17], [4.79, 7.72, 1.23], [5.6, 0.43, 0.46], [3.75, 5.13, 4.05], [0.37, 4.41, 3.59], [10.0, 1.85, 3.53], [4.34, 6.63, 5.86], [9.21, 6.25, 3.65], [1.72, 10.9, 5.95], [10.31, 4.22, 4.14], [1.76, 6.38, 10.95], [9.95, 6.0, 6.89], [1.78, 6.25, 3.14], [5.12, 3.73, 11.96], [0.15, 3.48, 12.08], [3.53, 0.75, 5.66], [11.9, 7.75, 11.3], [4.97, 1.72, 10.75], [10.24, 6.17, 10.97], [11.51, 11.39, 10.56], [8.12, 6.79, 11.69], [3.65, 11.16, 9.02], [7.86, 9.81, 5.46], [1.53, 5.97, 8.51], [5.56, 5.96, 7.83], [8.44, 2.93, 0.05], [7.95, 3.53, 10.0], [11.06, 8.49, 1.25], [10.26, 10.59, 2.21], [11.19, 11.1, 4.28], [10.59, 0.92, 6.47], [10.67, 0.63, 1.54], [9.09, 3.31, 7.18], [8.91, 7.48, 1.66], [4.11, 11.53, 2.0], [3.53, 1.2, 3.35], [2.76, 6.56, 0.99], [1.13, 3.45, 9.68], [7.63, 8.74, 7.51], [2.91, 4.29, 0.41], [9.42, 0.85, 11.77], [4.97, 8.49, 11.19], [7.57, 0.58, 7.55], [10.13, 9.69, 5.82], [2.96, 1.05, 9.89], [10.8, 2.02, 9.34], [11.91, 3.63, 6.78], [6.91, 11.92, 5.4], [6.37, 2.55, 1.36], [10.65, 5.11, 8.95], [9.74, 9.58, 8.14], [0.79, 7.75, 4.63]]}}, "density": {"method": "It's an input.", "g_per_cm3": 2.16}, "pressure": {"method": "The static pressure at that density, in r²SCAN+rVV10 by our DFT code.", "known_error": "It was within 1.5 GPa of VASP's in 19 films. It depends on the quench, and isn't a prediction of a deposited film's stress.", "gpa": 0.3}, "thermal_conductivity": {"method": "Calculated by the harmonic theory of Allen and Feldman, in r²SCAN+rVV10 without spin, by our plane-wave PAW DFT code. That relaxed the cell's atoms again at its volume, to 0.003 eV/Å, and found its force constants by perturbation theory, at 500 eV and the k-point (¼, ¼, ¼). They were interpolated to 4×4×4 wavevectors, with the long-ranged forces of the Born charges. A mode's diffusivity sums its couplings to the others by the heat flux, and we gave that sum's delta function a Gaussian's standard deviation of 1.2 meV, which is four spacings of the lower half of the modes. The modes have Bose–Einstein statistics, and the structure is frozen at every temperature. Anharmonicity, the long free paths of sound waves, any electrons' heat and a film's interfaces are left out.", "known_error": "It failed its check, and can read far too low. For 17 films of silicon nitride, silicon and carbon at room temperature, it gave a median 0.7 of the measured value, and 0.4 to 1.0 for eight in ten. It told them apart no better than one constant does. Hydrogenated silicon came out at a third of the measured value, and a bulk diamond-like carbon at under a tenth. Three carbon films read 0.8 to 1.5 at room temperature, and 0.4 to 0.9 at 100 K.", "cautions": ["Some of these results are doubtful; see the notes after them."], "at_300_k_w_per_m_k": 0.559, "along_x_y_and_z_at_300_k_w_per_m_k": [0.544, 0.478, 0.654], "by_temperature_w_per_m_k": {"100 K": 0.307, "150 K": 0.417, "200 K": 0.486, "250 K": 0.529, "300 K": 0.559, "400 K": 0.593, "500 K": 0.611, "600 K": 0.621}, "notes_on_the_results": {"cautions": ["In this cell, halving or doubling the Gaussian changes the value at 100 K by 11%."]}}, "dielectric_response": {"method": "Perturbation theory in r²SCAN+rVV10 by our DFT code, on a shifted 2×2×2 mesh, with the ions' part from the harmonic modes at Γ. One soft mode can dominate that part in a cell.", "known_error": "These weren't checked against measurements, and defect levels in a quenched cell's gap can inflate them. In 16 cells the electronic constant was a median 7% above that of a method in VASP, and the static one 11%.", "electronic_dielectric_constant": 10.6, "static_dielectric_constant": 12.8, "mean_born_charges_e": {"C": -2.89, "H": -0.61, "Si": 0.72}}, "notes_on_the_results": {"caution": ["Some or all of this glass's cells have partly unmixed, into domains about as wide as a cell. So the values can depend on the cell's size, and needn't be a uniform glass's."], "remarks": ["The cells together hold free molecules, which a real film might lose: 1 CH4."]}, "run_times": ["r²SCAN+rVV10 relaxation, perturbation theory with a field and Allen–Feldman sums in our DFT code (120 atoms): 1,634 s on 16 vCPUs (AMD EPYC)."]}